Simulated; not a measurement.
{"formula": "Fr6H5F", "space_group": "C2/m", "property": "electric field gradients and quadrupole couplings", "method": {"name": "r²SCAN+rVV10", "program": "dft", "known_error": "In our tests on 74 crystals, 83 quadrupole couplings of various elements lay typically 10% from the measured ones, and within 25% four times in five, though small ones can be far off."}, "notes": ["The gradients are for atoms at rest. Vzz is the tensor's principal value of largest size. A coupling is the size of eQVzz/h, for the isotope's tabulated quadrupole moment Q (Stone, IAEA, INDC(NDS)-0833, 2021). A site's number counts its element's sites in the structure's order.", "We haven't compared a gradient at Fr1 and Fr2 with measurement, so the known error doesn't cover it.", "Our tests had no ²H.", "The values leave out spin–orbit coupling.", "The remaining notes are on the crystal's structure and ground state.", "Nearly all the compounds of Fr from which the hull is built are copies of like elements' compounds, so a missing competing phase is likelier than usual.", "The gap in r²SCAN+rVV10 is typically 20 to 30% too narrow, by our tests."], "caution": "Some of these results are doubtful; see the notes after them.", "values": {"sites": {"Fr1": {"Vzz_1e21_V_per_m2": 1.62, "asymmetry": 0.54}, "Fr2": {"Vzz_1e21_V_per_m2": 1.69, "asymmetry": 0.71}, "H1": {"Vzz_1e21_V_per_m2": -0.016, "asymmetry": 0.89, "Vzz_axis": "towards a neighbouring Fr", "isotope": "2H", "quadrupole_coupling_size_MHz": 0.0011, "highest_NQR_line_MHz": 0.0011}, "H2": {"Vzz_1e21_V_per_m2": 0.008, "asymmetry": 0.38, "Vzz_axis": "at 21° to its shortest bond (to Fr)", "isotope": "2H", "quadrupole_coupling_size_MHz": 0.0006, "highest_NQR_line_MHz": 0.0005}, "H3": {"Vzz_1e21_V_per_m2": -0.007, "asymmetry": 0.13, "Vzz_axis": "at 59° to its shortest bond (to Fr)", "isotope": "2H", "quadrupole_coupling_size_MHz": 0.0005, "highest_NQR_line_MHz": 0.0004}, "F": {"Vzz_1e21_V_per_m2": 0.048, "asymmetry": 0.38}}}, "structure": {"cell": {"a": 7.759, "b": 13.446, "c": 7.769, "beta": 109.57}, "sites": [["Fr", "4i", 0.258, 0, 0.7438], ["Fr", "8j", 0.2435, 0.3378, 0.7447], ["H", "2a", 0, 0, 0], ["H", "4g", 0, 0.3307, 0], ["H", "4h", 0, 0.1655, 0.5], ["F", "2d", 0, 0.5, 0.5]], "relaxed_in": "r²SCAN+rVV10", "starting_structure": "a guess, made by putting other elements into another crystal's structure, with its cell estimated from like compounds, by learned potentials and a fit to DFT's volumes"}, "ground_state": {"method": "r²SCAN+rVV10", "program": "dft", "energy_above_hull_meV_per_atom": 1, "magnetic_order": "none"}, "notes_on_the_results": {"notes": ["Where the asymmetry is near 1, Vzz's sign and axis say little."]}, "run_times": {"this_property": ["r²SCAN+rVV10 single point with electric field gradients (12 atoms, 108 k-points): 18 s on 16 vCPUs (Intel Xeon)."]}}